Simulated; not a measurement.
{"formula": "C11H8ClN5O7", "space_group": "P-1", "property": "electric field gradients and quadrupole couplings", "method": {"name": "r²SCAN+rVV10", "program": "dft", "known_error": "In our tests on 74 crystals, 83 quadrupole couplings of various elements lay typically 10% from the measured ones, and within 25% four times in five, though small ones can be far off."}, "notes": ["The gradients are for atoms at rest. Vzz is the tensor's principal value of largest size. A coupling is the size of eQVzz/h, for the isotope's tabulated quadrupole moment Q (Stone, IAEA, INDC(NDS)-0833, 2021). A site's number counts its element's sites in the structure's order.", "Our tests had no ²H, and no ¹⁴N in a molecule. Where water or a CH₃, NH₃ or NH₄ group turns, a measured coupling is an average, and can be far smaller."], "caution": "Some of these results are doubtful; see the notes after them.", "structure": {"cell": {"a": 6.996, "b": 8.116, "c": 12.019, "alpha": 96.36, "beta": 106.28, "gamma": 92.51}, "sites": [["C", "2i", 0.0277, 0.3782, 0.1217], ["C", "2i", 0.0351, 0.8178, 0.0496], ["C", "2i", 0.1044, 0.2631, 0.0524], ["C", "2i", 0.2335, 0.7845, 0.0787], ["C", "2i", 0.243, 0.995, 0.5702], ["C", "2i", 0.2527, 0.0755, 0.678], ["C", "2i", 0.2728, 0.0906, 0.4861], ["C", "2i", 0.2773, 0.2547, 0.7106], ["C", "2i", 0.2977, 0.6683, 0.0072], ["C", "2i", 0.2983, 0.2621, 0.5077], ["C", "2i", 0.2972, 0.3427, 0.6148], ["H", "2i", 0.0159, 0.0915, 0.8943], ["H", "2i", 0.2127, 0.4996, 0.8574], ["H", "2i", 0.2229, 0.8604, 0.5527], ["H", "2i", 0.318, 0.3331, 0.4405], ["H", "2i", 0.3376, 0.849, 0.1571], ["H", "2i", 0.3417, 0.1405, 0.0338], ["H", "2i", 0.3877, 0.27, 0.1628], ["H", "2i", 0.4503, 0.6357, 0.0238], ["O", "2i", 0.0928, 0.8622, 0.7355], ["O", "2i", 0.2207, 0.8603, 0.3496], ["O", "2i", 0.2713, 0.3183, 0.8088], ["O", "2i", 0.3068, 0.5906, 0.5397], ["O", "2i", 0.3312, 0.0925, 0.3075], ["O", "2i", 0.35, 0.5999, 0.7258], ["O", "2i", 0.346, 0.0011, 0.864], ["N", "2i", 0.1648, 0.5911, 0.9103], ["N", "2i", 0.2291, 0.9725, 0.7651], ["N", "2i", 0.275, 0.0097, 0.374], ["N", "2i", 0.3004, 0.2369, 0.0801], ["N", "2i", 0.3188, 0.5217, 0.6277], ["Cl", "2i", 0.1719, 0.4849, 0.2502]], "relaxed_in": "r²SCAN+rVV10", "starting_structure": "a measured one from the Crystallography Open Database"}, "values": {"sites": {"C1": {"Vzz_1e21_V_per_m2": 2.45, "asymmetry": 0.27}, "C2": {"Vzz_1e21_V_per_m2": 2.83, "asymmetry": 0.38}, "C3": {"Vzz_1e21_V_per_m2": 2.23, "asymmetry": 0.88}, "C4": {"Vzz_1e21_V_per_m2": 3.32, "asymmetry": 0.21}, "C5": {"Vzz_1e21_V_per_m2": 3.91, "asymmetry": 0.28}, "C6": {"Vzz_1e21_V_per_m2": 2.86, "asymmetry": 0.55}, "C7": {"Vzz_1e21_V_per_m2": 2.61, "asymmetry": 0.64}, "C8": {"Vzz_1e21_V_per_m2": 3.05, "asymmetry": 0.16}, "C9": {"Vzz_1e21_V_per_m2": -2.96, "asymmetry": 0.29}, "C10": {"Vzz_1e21_V_per_m2": 4.12, "asymmetry": 0.27}, "C11": {"Vzz_1e21_V_per_m2": 2.77, "asymmetry": 0.47}, "H1": {"Vzz_1e21_V_per_m2": 2.9, "asymmetry": 0.06, "isotope": "2H", "quadrupole_coupling_size_MHz": 0.2, "highest_NQR_line_MHz": 0.153}, "H2": {"Vzz_1e21_V_per_m2": 2.05, "asymmetry": 0.23, "isotope": "2H", "quadrupole_coupling_size_MHz": 0.142, "highest_NQR_line_MHz": 0.114}, "H3": {"Vzz_1e21_V_per_m2": 2.68, "asymmetry": 0.04, "isotope": "2H", "quadrupole_coupling_size_MHz": 0.185, "highest_NQR_line_MHz": 0.141}, "H4": {"Vzz_1e21_V_per_m2": 2.87, "asymmetry": 0.03, "isotope": "2H", "quadrupole_coupling_size_MHz": 0.198, "highest_NQR_line_MHz": 0.15}, "H5": {"Vzz_1e21_V_per_m2": 2.87, "asymmetry": 0.05, "isotope": "2H", "quadrupole_coupling_size_MHz": 0.199, "highest_NQR_line_MHz": 0.152}, "H6": {"Vzz_1e21_V_per_m2": 3.65, "asymmetry": 0.17, "isotope": "2H", "quadrupole_coupling_size_MHz": 0.252, "highest_NQR_line_MHz": 0.2}, "H7": {"Vzz_1e21_V_per_m2": 3.56, "asymmetry": 0.19, "isotope": "2H", "quadrupole_coupling_size_MHz": 0.246, "highest_NQR_line_MHz": 0.196}, "H8": {"Vzz_1e21_V_per_m2": 2.83, "asymmetry": 0.09, "isotope": "2H", "quadrupole_coupling_size_MHz": 0.196, "highest_NQR_line_MHz": 0.151}, "O1": {"Vzz_1e21_V_per_m2": -22.5, "asymmetry": 0.6, "isotope": "17O", "quadrupole_coupling_size_MHz": 13.9, "highest_NQR_line_MHz": 3.93}, "O2": {"Vzz_1e21_V_per_m2": -22.0, "asymmetry": 0.72, "isotope": "17O", "quadrupole_coupling_size_MHz": 13.6, "highest_NQR_line_MHz": 3.78}, "O3": {"Vzz_1e21_V_per_m2": -15.1, "asymmetry": 0.45, "isotope": "17O", "quadrupole_coupling_size_MHz": 9.33, "highest_NQR_line_MHz": 2.7}, "O4": {"Vzz_1e21_V_per_m2": -21.6, "asymmetry": 0.77, "isotope": "17O", "quadrupole_coupling_size_MHz": 13.4, "highest_NQR_line_MHz": 3.67}, "O5": {"Vzz_1e21_V_per_m2": -21.5, "asymmetry": 0.77, "isotope": "17O", "quadrupole_coupling_size_MHz": 13.3, "highest_NQR_line_MHz": 3.66}, "O6": {"Vzz_1e21_V_per_m2": -22.4, "asymmetry": 0.71, "isotope": "17O", "quadrupole_coupling_size_MHz": 13.8, "highest_NQR_line_MHz": 3.84}, "O7": {"Vzz_1e21_V_per_m2": -22.3, "asymmetry": 0.68, "isotope": "17O", "quadrupole_coupling_size_MHz": 13.8, "highest_NQR_line_MHz": 3.84}, "N1": {"Vzz_1e21_V_per_m2": 2.77, "asymmetry": 0.31, "isotope": "14N", "quadrupole_coupling_size_MHz": 1.37, "highest_NQR_line_MHz": 1.14}, "N2": {"Vzz_1e21_V_per_m2": -2.25, "asymmetry": 0.39, "isotope": "14N", "quadrupole_coupling_size_MHz": 1.11, "highest_NQR_line_MHz": 0.943}, "N3": {"Vzz_1e21_V_per_m2": -2.1, "asymmetry": 0.29, "isotope": "14N", "quadrupole_coupling_size_MHz": 1.04, "highest_NQR_line_MHz": 0.856}, "N4": {"Vzz_1e21_V_per_m2": -8.57, "asymmetry": 0.3, "isotope": "14N", "quadrupole_coupling_size_MHz": 4.23, "highest_NQR_line_MHz": 3.5}, "N5": {"Vzz_1e21_V_per_m2": -2.07, "asymmetry": 0.32, "isotope": "14N", "quadrupole_coupling_size_MHz": 1.03, "highest_NQR_line_MHz": 0.851}, "Cl": {"Vzz_1e21_V_per_m2": 36.9, "asymmetry": 0.11, "Vzz_axis": "towards a neighbouring C", "isotope": "35Cl", "quadrupole_coupling_size_MHz": 72.9, "highest_NQR_line_MHz": 36.5}}}, "ground_state": {"method": "r²SCAN+rVV10", "program": "dft", "energy_above_hull_meV_per_atom": 513, "magnetic_order": "none"}, "notes_on_the_results": {"notes": ["By Löwdin's projections, Cl's p orbital along the axis of Vzz holds 1.24 electrons, and the two across it 1.92 each on average. These counts move charge from anions to cations, so they compare only between sites with like neighbours, and to about 0.03 electron. In our tests such counts followed large changes of a gradient, but not always those of about 10%.", "Where the asymmetry is near 1, Vzz's sign and axis say little.", "The remaining notes are on the crystal's structure and ground state.", "Its volume ends 6% smaller than in the measured structure from which it began. The calculation leaves out thermal and zero-point expansion.", "In our tests on crystals of molecules, so narrow a gap in r²SCAN+rVV10 was typically 25 to 40% narrower than HSE06's, which may itself be too narrow."]}, "run_times": {"this_property": ["r²SCAN+rVV10 single point with electric field gradients (64 atoms, 72 k-points): 46 s on 16 vCPUs (Intel Xeon).", "r²SCAN+rVV10 single point (64 atoms, 72 k-points): 90 s on 16 vCPUs (Intel Xeon).", "Together these used 36 vCPU-minutes."]}}